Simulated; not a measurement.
{"material": "AlN with Zn on 16.7% of the cation sites and Hf on 16.7% of the cation sites, as a (0001) film at -3% biaxial strain", "series": ["AlN with 8 X on cation sites and 8 Hf on cation sites, in a cell of 48 formula units, as a film at -3% strain: the element X changes", "AlN with 8 Zn on cation sites and 8 X on cation sites, in a cell of 48 formula units, as a film at -3% strain: the element X changes", "AlN with n Zn on cation sites and n Hf on cation sites, in a cell of 48 formula units, as a film at -3% strain: the number n changes", "AlN with 8 Zn on cation sites and 8 Hf on cation sites, in a cell of 48 formula units, as a film: the strain changes"], "method": "Plane-wave PAW DFT in our DFT code, with static nuclei, in a neutral periodic cell of 48 formula units, Al32Zn8Hf8N48. Structures were searched with the learned potential PET-MAD, which also proposed the steps, and relaxed on r²SCAN+rVV10's forces at the k-point (¼, ¼, ¼). Values in r²SCAN, PBEsol and LDA are each relaxed again in that functional, on its own lattice, and HSE06's are single points on the r²SCAN+rVV10 structures. Energies, gaps and charges are taken on four k-points that include Γ, after a search for lower electronic states, which also tries spin in the main method, and in the others if the gap is narrow. A gap is between the last filled and the first empty level there, a defect's included. The smooth cutoff is centred at 570 eV, or 510 eV in HSE06. The film is a bulk cell with no surfaces, whose plane is held at this strain from the same composition's stress-free wurtzite phase (positive is tensile). Its height is free. The cations are in one fixed quasi-random arrangement. Coordinations are Hoppe's effective ones, with their weighted bond lengths. The dopants' and vacancies' sites aren't searched again in the reversed state, so it can differ in energy. Uniform reversal is a climbing elastic band on which the columns of atoms along c are held in step. The atoms are otherwise free. A barrier is its top over the starting state. That top wasn't tested for a second unstable direction, so a lower way may lie beside it. The polarisation is half the charge that a reversal moves along c, by Berry phases. Those phases, and the images' and the reversed state's energies, are at (¼, ¼, ¼). The steepest slope is the field along c at which the band's own path would run downhill throughout. Nothing is relaxed in a field, so it only estimates the intrinsic coercive field. Real films switch by nuclei and moving walls, at lower fields. The free path holds no atoms, and its barrier depends on the cell's size. It was searched with PET-MAD, on which its way between the saddles rests. The other methods have only the saddle that is highest in the main one.", "known_errors": ["The checks against measurements give mean differences, for r²SCAN+rVV10 unless another method is named. Our marks were set beforehand. A value's is in brackets, and changes between compositions or stresses have to be within 50% of their size, with 80% going the right way.", "The polarisation, against the remanent one of AlScN, AlBN, AlYN, AlGdN, GaScN and ZnMgO films: 7% off on 15 values (mark 10%); the changes are 37% off; 6 of 6 go the right way. This met our marks.", "The steepest slope of a uniform reversal's energy against its polarisation, in stress-free cells, against alloy films' coercive fields: 4.0 times as large on 9 values (mark 50%). This missed our marks. In clamped AlScN it's 6 times. Films switch by nuclei and moving walls.", "That slope's relative changes, against those of coercive fields: the changes are 39% off; 12 of 14 go the right way. This met our marks.", "Barriers have no measured values. Other dopants weren't checked, nor the effects of vacancies.", "VASP's r²SCAN+rVV10 differs by 1% on 6 barriers (of 228 meV per formula unit on average).", "In undoped crystals, on 24 barriers (of 409 meV per formula unit on average), the differences from the RPA are 3% for r²SCAN+rVV10, 4% for r²SCAN, 8% for PBEsol, 4% for LDA and 2% for HSE06.", "The free path is searched twice, the second time harder, and the lower sound one is kept. ", "Our DFT code warns that the Berry phases' mesh is coarse, but 2×2×4 k-points changed 7 polarisations by 0.2% at most.", "Another quasi-random arrangement of the dopants changed 12 uniform barriers by 4% on average, and 19 meV per formula unit at most."], "starting_state": {"r²SCAN+rVV10": {"a_A": 3.117, "c_A": 5.186, "c_over_a": 1.664, "mean_u": 0.3749, "least_and_most_buckling_of_a_column_A": [0.47, 0.74], "volume_per_cation_site_A3": 21.82, "by_element": {"Al": {"coordination": 3.9, "bond_A": 1.875, "bader_charge_e": 2.5}, "Zn": {"coordination": 3.9, "bond_A": 2.008, "bader_charge_e": 1.09}, "Hf": {"coordination": 3.9, "bond_A": 2.021, "bader_charge_e": 2.3}, "N": {"coordination": 3.8, "bond_A": 1.911, "bader_charge_e": -2.23}}, "mean_stress_in_the_plane_GPa": -11.6}, "gap_eV": {"r²SCAN+rVV10": 2.13, "HSE06": 2.91}}, "uniform_reversal": {"by the layered hexagonal structure": {"motion": "Each buckled layer flattens, and buckles the other way.", "barrier_meV_per_formula_unit": {"r²SCAN+rVV10": 522.0, "r²SCAN": 517.3, "PBEsol": 488.7, "LDA": 503.8, "HSE06": 520.2}, "polarisation_uC_per_cm2": {"r²SCAN+rVV10": 137.4, "r²SCAN": 136.9, "PBEsol": 137.0, "LDA": 139.2}, "steepest_slope_as_a_field_there_and_back_MV_per_cm": {"r²SCAN+rVV10": [44.7, 45.0], "r²SCAN": [46.1, 43.6], "PBEsol": [41.3, 41.2], "LDA": [43.0, 39.9]}, "reversed_state's_energy_meV_per_formula_unit": {"r²SCAN+rVV10": -8.1, "r²SCAN": -8.0, "PBEsol": -7.6, "LDA": -7.8}, "r²SCAN+rVV10": {"anions'_mean_travel_against_the_cations_A": 1.297, "effective_charge_of_an_anion_over_that_travel_e": -2.89, "images": {"charge_switched_uC_per_cm2": [0.0, 2.1, 8.0, 25.4, 55.1, 94.7, 135.5, 191.9, 238.5, 266.2, 273.7, 274.4, 274.7], "energy_meV_per_formula_unit": [0.0, 9.1, 43.8, 138.0, 310.5, 471.3, 521.9, 421.5, 185.1, 35.5, -4.2, -7.5, -8.1], "largest_force_left_eV_per_A": 0.07}}, "top": {"r²SCAN+rVV10": {"a_A": 3.117, "c_A": 5.035, "c_over_a": 1.615, "mean_u": 0.4986, "least_and_most_buckling_of_a_column_A": [-0.01, 0.02], "volume_per_cation_site_A3": 21.18, "by_element": {"Al": {"coordination": 3.3, "bond_A": 1.794, "bader_charge_e": 2.5}, "Zn": {"coordination": 3.2, "bond_A": 1.907, "bader_charge_e": 1.05}, "Hf": {"coordination": 4.0, "bond_A": 2.021, "bader_charge_e": 2.33}, "N": {"coordination": 3.2, "bond_A": 1.836, "bader_charge_e": -2.23}}, "mean_stress_in_the_plane_GPa": -32.1}, "gap_eV": {"r²SCAN+rVV10": 2.43, "HSE06": 3.2}}}}, "lowest_free_path_found": {"search": "PET-MAD relaxed 10 paths, towards 1 reversed state. The one that was kept, by its r²SCAN+rVV10 top, began as the route by the layered hexagonal structure, taken by single columns. It has 22 high summits in PET-MAD, of which r²SCAN+rVV10 refined 1.", "barrier_meV_per_formula_unit": {"r²SCAN+rVV10": 70.0, "r²SCAN": 65.7, "PBEsol": 68.6, "LDA": 71.6, "HSE06": 61.5}, "r²SCAN+rVV10": {"barrier_eV_per_cell": 3.36, "barrier_over_the_lowest_uniform_one": 0.13, "columns_at_the_top": {"under a fifth of the way": 15, "on their way": 1, "over four fifths of the way": 8}}, "top": {"r²SCAN+rVV10": {"a_A": 3.117, "c_A": 5.302, "c_over_a": 1.701, "mean_u": 0.4541, "least_and_most_buckling_of_a_column_A": [-0.81, 0.78], "volume_per_cation_site_A3": 22.31, "by_element": {"Al": {"coordination": 3.9, "bond_A": 1.868, "bader_charge_e": 2.5}, "Zn": {"coordination": 3.7, "bond_A": 1.992, "bader_charge_e": 1.07}, "Hf": {"coordination": 4.1, "bond_A": 2.054, "bader_charge_e": 2.35}, "N": {"coordination": 3.7, "bond_A": 1.905, "bader_charge_e": -2.24}}, "mean_stress_in_the_plane_GPa": -10.1}, "gap_eV": {"r²SCAN+rVV10": 2.45, "HSE06": 3.24}}}, "changes": {"from": "AlN with Zn on 16.7% of the cation sites and Hf on 16.7% of the cation sites, as a (0001) film at 0% biaxial strain", "the barrier to uniform reversal by the layered hexagonal structure, in meV per formula unit": {"r²SCAN+rVV10": 205.1, "r²SCAN": 195.1, "PBEsol": 204.5, "LDA": 213.8, "HSE06": 198.2, "methods_agree_on_the_sign": "yes"}, "the barrier on the lowest free path found, in meV per formula unit": {"r²SCAN+rVV10": -4.5, "r²SCAN": -5.7, "PBEsol": -3.6, "LDA": -3.3, "HSE06": -8.6, "methods_agree_on_the_sign": "yes"}, "the polarisation that reverses by the layered hexagonal structure, in μC/cm²": {"r²SCAN+rVV10": 16.9, "r²SCAN": 16.3, "PBEsol": 17.4, "LDA": 18.0, "methods_agree_on_the_sign": "yes"}}, "r²SCAN+rVV10_structure_at_the_top_by_the_layered_hexagonal_structure": {"cell_A": [[9.352, 0.0, 0.0], [0.0, 10.798, 0.0], [0.0, 0.0, 10.07]], "fractional_positions": {"Al": "0.9856 0.0164 0.9917; 0.1647 0.2400 0.9298; 0.9930 0.1670 0.2214; 0.9730 0.0054 0.4460; 0.1544 0.2437 0.5110; 0.9890 0.1613 0.7167; 0.1659 0.4149 0.7149; 0.0187 0.6972 0.1541; 0.1594 0.9301 0.2574; 0.9952 0.4986 0.4596; 0.0075 0.6771 0.7546; 0.1484 0.9334 0.6814; 0.3230 0.1799 0.2412; 0.5071 0.3977 0.2421; 0.5017 0.2415 0.5059; 0.3467 0.4910 0.9669; 0.5156 0.7343 0.9671; 0.4949 0.9285 0.2713; 0.5101 0.7465 0.4754; 0.4880 0.9116 0.6810; 0.8256 0.2475 0.9372; 0.6570 0.1545 0.2174; 0.6700 0.9943 0.4966; 0.8258 0.2489 0.4940; 0.6663 0.1558 0.7188; 0.8442 0.4206 0.7193; 0.6720 0.4990 0.9440; 0.8216 0.9235 0.1800; 0.6779 0.4991 0.4921; 0.8374 0.7521 0.4840; 0.6771 0.6716 0.7170; 0.8254 0.9191 0.7609", "Zn": "0.1594 0.4129 0.2152; 0.3354 0.0109 0.0342; 0.3279 0.0197 0.4540; 0.3244 0.1397 0.7203; 0.5071 0.4152 0.7059; 0.3418 0.6589 0.7169; 0.6249 0.9836 0.9499; 0.8455 0.7541 0.9505", "Hf": "0.0195 0.5036 0.9635; 0.2438 0.8115 0.9136; 0.1658 0.7493 0.4893; 0.4903 0.2462 0.9317; 0.3381 0.6623 0.2139; 0.3341 0.4805 0.4692; 0.8431 0.4105 0.2115; 0.6843 0.6717 0.2251", "N": "0.9888 0.0041 0.2191; 0.1497 0.2471 0.2262; 0.9880 0.1647 0.4885; 0.1399 0.4094 0.5064; 0.9832 0.9990 0.7171; 0.1565 0.2441 0.7133; 0.9925 0.1759 0.9486; 0.1927 0.4063 0.9228; 0.0121 0.5290 0.1775; 0.1738 0.7720 0.2086; 0.9910 0.6582 0.4612; 0.1459 0.9306 0.4544; 0.0018 0.5080 0.7444; 0.1641 0.7603 0.6925; 0.0418 0.6906 0.9465; 0.1492 0.9459 0.9826; 0.3291 0.0094 0.2447; 0.5000 0.2386 0.2174; 0.3273 0.1959 0.4552; 0.5284 0.4024 0.4635; 0.3202 0.9673 0.7420; 0.4958 0.2387 0.7183; 0.3165 0.1776 0.0048; 0.5130 0.4217 0.9815; 0.3403 0.4780 0.2493; 0.5078 0.7657 0.2474; 0.3463 0.6636 0.4379; 0.4965 0.9152 0.4810; 0.3310 0.4930 0.6847; 0.5120 0.7458 0.6941; 0.3506 0.6509 0.9958; 0.4588 0.8859 0.9696; 0.6618 0.9948 0.2375; 0.8217 0.2317 0.2121; 0.6664 0.1600 0.4994; 0.8357 0.4120 0.4505; 0.6585 0.9884 0.7077; 0.8275 0.2569 0.7175; 0.6718 0.1547 0.9343; 0.8301 0.4104 0.9786; 0.6604 0.4905 0.2186; 0.8604 0.7649 0.2170; 0.6768 0.6618 0.4557; 0.8258 0.9105 0.4666; 0.6824 0.5061 0.7159; 0.8405 0.7539 0.7176; 0.6799 0.6590 0.9845; 0.8235 0.9275 0.9724"}}, "run_times": ["one route's r²SCAN+rVV10 relaxations and elastic bands in our DFT code, with starts and steps from PET-MAD (96 atoms): 2,065 s on 8 vCPUs (AMD EPYC 9755).", "a search for paths with PET-MAD, and its r²SCAN+rVV10 saddles in our DFT code, 2 runs (96 atoms): 2,723 to 7,163 s each on 16 vCPUs (AMD EPYC 9755).", "r²SCAN+rVV10 single points in our DFT code, with a search for lower electronic states and Bader charges (96 atoms): 607 s on 8 vCPUs (AMD EPYC 9755).", "the phases, bands and saddle relaxed again in r²SCAN, in our DFT code, with steps from PET-MAD (96 atoms): 714 s on 8 vCPUs (AMD EPYC 9755).", "r²SCAN single points in our DFT code, with a search for lower electronic states (96 atoms): 239 s on 8 vCPUs (AMD EPYC 9755).", "the phases, bands and saddle relaxed again in PBEsol, in our DFT code, with steps from PET-MAD (96 atoms): 598 s on 8 vCPUs (AMD EPYC 9755).", "PBEsol single points in our DFT code, with a search for lower electronic states (96 atoms): 75 s on 8 vCPUs (AMD EPYC 9755).", "the phases, bands and saddle relaxed again in LDA, in our DFT code, with steps from PET-MAD (96 atoms): 635 s on 8 vCPUs (AMD EPYC 9755).", "LDA single points in our DFT code, with a search for lower electronic states (96 atoms): 56 s on 8 vCPUs (AMD EPYC 9755).", "HSE06 single points in our DFT code, with a search for lower electronic states (96 atoms): 28 s on one H100.", "r²SCAN+rVV10 single points in our DFT code, with a search for lower electronic states and Berry phases (96 atoms): 565 s on 8 vCPUs (AMD EPYC 9755).", "r²SCAN single points in our DFT code, with a search for lower electronic states and Berry phases (96 atoms): 467 s on 8 vCPUs (AMD EPYC 9755).", "PBEsol single points in our DFT code, with a search for lower electronic states and Berry phases (96 atoms): 151 s on 8 vCPUs (AMD EPYC 9755).", "LDA single points in our DFT code, with a search for lower electronic states and Berry phases (96 atoms): 114 s on 8 vCPUs (AMD EPYC 9755)."]}